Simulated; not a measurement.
{"material": "amorphous Hf₀.₅Zr₀.₅O₁.₄₅N₀.₃₆ on Si", "family": "amorphous insulators on silicon, germanium and other cubic channels", "design": {"channel": "Si", "host": "Zr", "guest": "Hf", "share": 0.5, "nitrogen": 0.2}, "what": "one cell of amorphous Hf₀.₅Zr₀.₅O₁.₄₅N₀.₃₆", "formula": "Hf18Zr18N14O51", "method": "Quenched from the melt with the learned potential PET-MAD, which also gave the vibrations, and relaxed with its cell in r²SCAN (our DFT code). The gap with vibrations is from one snapshot, so its difference from the gap at rest is noisy. A gap is at Γ. It passes over one filled level for every 20 anions, and up to as many empty ones that are spread over fewer than ten atoms. The optical permittivity is from r²SCAN in VASP.", "check_against_measurements": {"summary": "This method failed its check, against internal photoemission from one group on 12 channels and photoemission from seven groups on silicon. Between channels, a change in the insulator's conduction edge over the channel's valence edge was 0.68 eV off (root mean square), where 0.5 was allowed and predicting no change gives 0.70. A change of insulator was 0.69 eV off for electrons, against 0.64, and 0.87 for holes, against 0.92. Without silica, both were about twice as far off as predicting no change. Against internal photoemission, the conduction edges of insulators other than silica lay 0.5 eV too low on silicon, on average, and 0.5 eV too high on germanium. Barriers for holes were 0.7 eV too high on average, and Al₂O₃'s and HfO₂'s on silicon 0.9 to 2.3 eV too high. Nine of the alloy channels weren't compared, SiGe among them. The channel's gap, which the barrier for electrons subtracts, is unchecked, as are the density, the permittivity and the bonds.", "properties": {}}, "caveats": ["By our own rule, a cell is partly crystallised if its cations' strongest Bragg peak is over half a perfect crystal's. Glassy ones have 0.15 to 0.4 of it, and some lie between.", "The hybrid's gaps of these glasses can miss those of real films by about 2 eV either way. Silica's is 9.9 eV against a measured 8.9 (Afanas'ev and Stesmans, 2000)."], "quench_ps": 13.8, "partly_crystallised": false, "density_g_cm3": 7.347, "optical_permittivity_zz": 4.968, "gap_ev": {"r2scan": 3.268, "hse06": 4.105, "dielectric_dependent_pbe0": 4.464, "dielectric_dependent_pbe0_with_vibrations": 4.277}, "cations": {"Hf": {"anions_around": 6.167, "median_bond_angstrom": 2.118}, "Zr": {"anions_around": 6.444, "median_bond_angstrom": 2.152}}, "largest_force_left_ev_angstrom": 0.024, "structure_from_learned_potential": {"lattice_angstrom": [[10.969, 0.0, 0.0], [0.0, 10.969, 0.0], [0.0, 0.0, 10.969]], "sites_fractional": [["O", 0.7046, 0.0107, 0.4741], ["O", 0.1067, 0.5825, 0.1016], ["O", 0.996, 0.7659, 0.2508], ["O", 0.4176, 0.1606, 0.42], ["Zr", 0.8441, 0.6915, 0.5733], ["N", 0.8447, 0.4306, 0.0271], ["O", 0.0513, 0.3534, 0.5839], ["O", 0.2977, 0.9024, 0.3665], ["N", 0.4389, 0.1623, 0.84], ["Hf", 0.6109, 0.2456, 0.8277], ["Hf", 0.5877, 0.843, 0.5137], ["O", 0.2045, 0.6248, 0.8859], ["O", 0.4965, 0.6729, 0.1395], ["Hf", 0.8019, 0.9909, 0.6564], ["O", 0.0369, 0.4857, 0.3043], ["O", 0.841, 0.1817, 0.1954], ["Hf", 0.3269, 0.7415, 0.7931], ["O", 0.295, 0.9082, 0.6606], ["O", 0.267, 0.1731, 0.6242], ["O", 0.9286, 0.6764, 0.9945], ["Zr", 0.1033, 0.7531, 0.0139], ["Zr", 0.821, 0.1425, 0.3804], ["O", 0.8224, 0.4163, 0.2673], ["Hf", 0.4575, 0.2726, 0.2733], ["O", 0.287, 0.4762, 0.6299], ["Hf", 0.1059, 0.8567, 0.6569], ["Zr", 0.8527, 0.5536, 0.8526], ["Zr", 0.6097, 0.7123, 0.7697], ["N", 0.4673, 0.6675, 0.8973], ["O", 0.9116, 0.0898, 0.5464], ["Zr", 0.6781, 0.42, 0.5956], ["N", 0.3658, 0.8914, 0.9177], ["N", 0.3353, 0.4524, 0.0694], ["Zr", 0.3895, 0.6014, 0.5095], ["Hf", 0.2961, 0.0087, 0.1068], ["O", 0.7275, 0.8709, 0.1148], ["Hf", 0.1025, 0.9146, 0.3129], ["Zr", 0.0942, 0.5267, 0.6716], ["Zr", 0.7291, 0.3172, 0.1308], ["Zr", 0.2168, 0.4852, 0.2471], ["O", 0.5765, 0.4422, 0.2165], ["Hf", 0.9207, 0.5443, 0.163], ["N", 0.3841, 0.1695, 0.1413], ["O", 0.4888, 0.9923, 0.5617], ["Zr", 0.5835, 0.1565, 0.5184], ["Zr", 0.639, 0.5819, 0.3298], ["Hf", 0.894, 0.2905, 0.8889], ["Zr", 0.3636, 0.3247, 0.7059], ["N", 0.5376, 0.2979, 0.6371], ["O", 0.5612, 0.3201, 0.0295], ["O", 0.9929, 0.2387, 0.3724], ["O", 0.9565, 0.1757, 0.7629], ["N", 0.4663, 0.7215, 0.6421], ["O", 0.7474, 0.7724, 0.4163], ["O", 0.6305, 0.2057, 0.3268], ["O", 0.2093, 0.0805, 0.9553], ["N", 0.145, 0.0582, 0.2118], ["N", 0.2824, 0.6265, 0.3509], ["O", 0.126, 0.8429, 0.8453], ["O", 0.9869, 0.1755, 0.0026], ["Zr", 0.0268, 0.0315, 0.897], ["Hf", 0.8092, 0.8284, 0.9608], ["O", 0.2136, 0.8264, 0.1502], ["O", 0.9798, 0.9022, 0.0276], ["Zr", 0.4966, 0.5167, 0.0238], ["N", 0.5138, 0.7214, 0.3888], ["O", 0.2444, 0.3244, 0.8602], ["O", 0.9857, 0.567, 0.5299], ["O", 0.7175, 0.6604, 0.9254], ["O", 0.7699, 0.541, 0.4642], ["O", 0.6372, 0.8693, 0.886], ["O", 0.1169, 0.0342, 0.7312], ["O", 0.7316, 0.5849, 0.6945], ["O", 0.3165, 0.3661, 0.3333], ["O", 0.9552, 0.6622, 0.7367], ["O", 0.4468, 0.9099, 0.1595], ["O", 0.5373, 0.4939, 0.476], ["O", 0.12, 0.3456, 0.1181], ["O", 0.6786, 0.1141, 0.7043], ["Hf", 0.317, 0.0269, 0.5022], ["Hf", 0.8281, 0.8295, 0.2638], ["O", 0.7543, 0.3755, 0.7806], ["N", 0.0141, 0.4431, 0.8336], ["O", 0.4764, 0.4036, 0.8473], ["N", 0.7718, 0.2942, 0.5022], ["Hf", 0.3791, 0.2721, 0.9862], ["O", 0.1953, 0.6953, 0.6426], ["Hf", 0.379, 0.7613, 0.2666], ["Hf", 0.9246, 0.4106, 0.4352], ["Zr", 0.3115, 0.0323, 0.8066], ["Hf", 0.5138, 0.8193, 0.0117], ["N", 0.7109, 0.8225, 0.6498], ["O", 0.9202, 0.9807, 0.3197], ["O", 0.8735, 0.9428, 0.8224], ["O", 0.129, 0.9939, 0.4959], ["Hf", 0.0608, 0.1703, 0.6057], ["O", 0.945, 0.8482, 0.574], ["O", 0.7772, 0.6474, 0.2139], ["Zr", 0.0334, 0.2015, 0.187], ["Zr", 0.1599, 0.4563, 0.9629], ["O", 0.7436, 0.2057, 0.955]]}, "structure_after_r2scan": {"lattice_angstrom": [[11.205, -0.222, -0.219], [-0.222, 10.856, -0.215], [-0.219, -0.215, 10.914]], "sites_fractional": [["O", 0.7156, 0.0112, 0.4746], ["O", 0.1125, 0.5824, 0.0936], ["O", 0.981, 0.7526, 0.2568], ["O", 0.4187, 0.1812, 0.4333], ["Zr", 0.8425, 0.6952, 0.5914], ["N", 0.8425, 0.4289, 0.0346], ["O", 0.0479, 0.3721, 0.5956], ["O", 0.3107, 0.935, 0.3295], ["N", 0.4356, 0.1435, 0.8374], ["Hf", 0.6003, 0.2379, 0.829], ["Hf", 0.5845, 0.831, 0.5153], ["O", 0.1945, 0.6025, 0.8617], ["O", 0.4671, 0.6749, 0.1215], ["Hf", 0.8126, 0.0016, 0.66], ["O", 0.0397, 0.4912, 0.3035], ["O", 0.8334, 0.189, 0.2007], ["Hf", 0.3434, 0.6885, 0.7642], ["O", 0.2982, 0.9313, 0.6427], ["O", 0.2429, 0.1897, 0.591], ["O", 0.9296, 0.6777, 0.0052], ["Zr", 0.1054, 0.7522, 0.9964], ["Zr", 0.8249, 0.1469, 0.3856], ["O", 0.8148, 0.4377, 0.276], ["Hf", 0.4678, 0.2984, 0.3006], ["O", 0.3182, 0.4945, 0.638], ["Hf", 0.1175, 0.8648, 0.6428], ["Zr", 0.8441, 0.5443, 0.8671], ["Zr", 0.6177, 0.7142, 0.7708], ["N", 0.4799, 0.6402, 0.8804], ["O", 0.9307, 0.0899, 0.5413], ["Zr", 0.6815, 0.413, 0.6016], ["N", 0.3593, 0.8444, 0.8811], ["N", 0.3307, 0.4428, 0.0633], ["Zr", 0.3993, 0.5785, 0.4734], ["Hf", 0.3013, 0.0325, 0.1505], ["O", 0.7441, 0.8866, 0.1302], ["Hf", 0.0976, 0.9095, 0.295], ["Zr", 0.0795, 0.5416, 0.6928], ["Zr", 0.7235, 0.3175, 0.1293], ["Zr", 0.2134, 0.4932, 0.2412], ["O", 0.5805, 0.4433, 0.2073], ["Hf", 0.9235, 0.5613, 0.169], ["N", 0.3918, 0.1949, 0.161], ["O", 0.4862, 0.9825, 0.525], ["Zr", 0.587, 0.147, 0.5175], ["Zr", 0.6622, 0.5735, 0.3342], ["Hf", 0.8848, 0.28, 0.8957], ["Zr", 0.3603, 0.3265, 0.6958], ["N", 0.5384, 0.2934, 0.6414], ["O", 0.5593, 0.3128, 0.018], ["O", 0.9885, 0.2536, 0.3763], ["O", 0.9397, 0.1606, 0.7639], ["N", 0.4767, 0.713, 0.6263], ["O", 0.745, 0.7588, 0.4251], ["O", 0.6276, 0.2084, 0.338], ["O", 0.237, 0.08, 0.9782], ["N", 0.1418, 0.0748, 0.2278], ["N", 0.2781, 0.6475, 0.3413], ["O", 0.1188, 0.8576, 0.8399], ["O", 0.9879, 0.1722, 0.0032], ["Zr", 0.0281, 0.025, 0.8954], ["Hf", 0.8104, 0.8341, 0.9763], ["O", 0.2018, 0.832, 0.1397], ["O", 0.9915, 0.9015, 0.0306], ["Zr", 0.4905, 0.5069, 0.0192], ["N", 0.5181, 0.7066, 0.3745], ["O", 0.2365, 0.3115, 0.8447], ["O", 0.9874, 0.5863, 0.5344], ["O", 0.7234, 0.6651, 0.9287], ["O", 0.7749, 0.5379, 0.4812], ["O", 0.6351, 0.8661, 0.8999], ["O", 0.1249, 0.049, 0.7354], ["O", 0.729, 0.5832, 0.7022], ["O", 0.3333, 0.4118, 0.3538], ["O", 0.9476, 0.6537, 0.7544], ["O", 0.4426, 0.9158, 0.14], ["O", 0.5503, 0.4694, 0.4551], ["O", 0.1215, 0.343, 0.1237], ["O", 0.6769, 0.1093, 0.702], ["Hf", 0.3119, 0.0354, 0.4923], ["Hf", 0.8238, 0.829, 0.2795], ["O", 0.7476, 0.3725, 0.7903], ["N", 0.0017, 0.4328, 0.8441], ["O", 0.4607, 0.3891, 0.8493], ["N", 0.7825, 0.2939, 0.5119], ["Hf", 0.3711, 0.2555, 0.9837], ["O", 0.1859, 0.6995, 0.6441], ["Hf", 0.386, 0.7699, 0.2586], ["Hf", 0.9272, 0.4245, 0.4387], ["Zr", 0.3091, 0.0067, 0.8178], ["Hf", 0.4961, 0.8119, 0.997], ["N", 0.7133, 0.8282, 0.6551], ["O", 0.9274, 0.9828, 0.3141], ["O", 0.8647, 0.9481, 0.8378], ["O", 0.1371, 0.9484, 0.4756], ["Hf", 0.0591, 0.1909, 0.6241], ["O", 0.9428, 0.8566, 0.6015], ["O", 0.7691, 0.6522, 0.2048], ["Zr", 0.0261, 0.2045, 0.1929], ["Zr", 0.1572, 0.4401, 0.9597], ["O", 0.7369, 0.2004, 0.9594]]}, "run_times": ["r²SCAN and HSE06 on the channel's crystal in our DFT code (8 atoms): 26 s on 16 vCPUs (Intel Xeon).", "melt, quench and vibrations of the glass with PET-MAD, 6 runs (101 atoms): 2,020 to 2,096 s each on 4 vCPUs (AMD EPYC).", "r²SCAN relaxation of the glass in our DFT code, 6 runs (101 atoms): 279 to 682 s each on 16 vCPUs (AMD EPYC, Intel Xeon).", "levels of the glass in our DFT code, once with HSE06 and twice with dielectric-dependent PBE0, 6 runs (101 atoms): 320 to 596 s each on 16 vCPUs (AMD EPYC, Intel Xeon).", "melt and quench of the insulator on the channel with PET-MAD, 10 runs (215 atoms): 489 to 1,120 s each on 16 vCPUs (AMD EPYC, Intel Xeon).", "r²SCAN relaxation of the stack in our DFT code, 10 runs (215 atoms): 120 to 419 s each on 16 vCPUs (AMD EPYC)."]}